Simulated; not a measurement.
{"material": "Pbcn W₂C(101) on Cmcm Pd₃Te₂(010)", "family": "joints between two conductors", "design": {"substrate": "Pd3Te2", "film": "W2C", "fit": 1}, "method": "One abrupt interface between two stoichiometric slabs in vacuum, at 0 K, with the film strained to the substrate. Indices are on the axes of each space group's standard setting. Each crystal was relaxed beforehand in r²SCAN+rVV10 in VASP. The learned potential PET-MAD ranked its faces and endings, and with D3 chose the arrangement, and but for magnetic metals and some other magnets set the film's thinning and inner displacements and each slab's far face, which DFT holds as they are. r²SCAN+rVV10 in our DFT code (PAW, 480 eV, dipole correction) relaxed up to 6 Å on each side of the interface, and the same atoms of each slab alone, for up to three pairs of endings. The values are those of the pair with the highest work of separation less the cost of its two cuts, which is the potential's less what the bare slabs gain in DFT.", "check_against_measurements": {"summary": "The works were compared with published values for 30 pairs. The 6 pairs of solid elements, whose values rest on estimated surface energies, were 0.27 J/m² off (root mean square), but the 24 of a metal on a carbide, nitride or boride, mostly measured as liquid drops and then raised by 28% (the median by which the solid metals' calculated surface energies exceed their liquids' measured surface tensions), were 1.3 J/m² too high on average, and their differences hardly beat predicting none (1.15 against 1.26 J/m²). The work functions of 41 faces, nearly all of elements, were 0.31 eV off, and 0.11 eV too low on average. Works between other compounds, and the distance, are unchecked. About a fifth of the library was added after this comparison: most of its magnets, ordered alloys and semimetals, every crystal of over 24 atoms, and those with Pr, Nd or a noble gas.", "properties": {"work of separation": {"bar": "missed, with an error in a change of 1.18 J/m², against a bar of 0.45 and 1.44 for predicting no change", "least_change_taken_as_resolved": "1.45 J/m²"}, "contact potential": {"bar": "missed, with an error in a change of 0.41 eV, against a bar of 0.30 and 0.82 for predicting no change", "least_change_taken_as_resolved": "0.45 eV"}}}, "warnings": ["Nothing tests how far the two crystals would react in time, or whether this interface could be grown. Other faces, endings or oxygen contents can give very different values."], "caution": "Some of these results are doubtful; see the notes after them.", "substrate": {"formula": "Pd3Te2", "space_group": "Cmcm", "lattice_lengths_A": [3.875, 12.691, 7.969], "face": "(010)", "cells_in_the_ending": 1, "outer_planes_before_relaxing": "Pd₂, Te₂ at 1.1 Å, Pd₂ at 2.2 Å", "on_the_relaxed_bare_face": "each element's outermost atom lies at a depth of 0.0 Å for Te and 0.3 Å for Pd", "bare_work_function_eV": 4.74}, "film": {"formula": "W2C", "space_group": "Pbcn", "lattice_lengths_A": [4.705, 6.063, 5.194], "face": "(101)", "cells_in_the_ending": 1, "outer_planes_before_relaxing": "W, W₂ at 1.2 Å, WC₂ at 1.5 Å, W at 1.7 Å (the cut goes through a plane of W₂, and leaves it partly filled, with W)", "on_the_relaxed_bare_face": "each element's outermost atom lies at a depth of 0.0 Å for W and 0.7 Å for C", "note": "The lattice lengths are the unstrained crystal's, and the bare levels the strained film's.", "bare_work_function_eV": 4.3}, "fit": "3 cells of W₂C(101) on 4 of Pd₃Te₂(010), with [1-1-1] along [10-1], in 123.5 Å² and 206 atoms; the film is strained by +1.8% and −4.8% in the plane and +1.7% along its normal", "values": {"work_of_separation_J_per_m2": 2.91, "shortest_distance_across_A": 2.15, "contact_potential_eV": -0.44}, "standard_errors": {"work_of_separation_J_per_m2": 0.12, "contact_potential_eV": 0.14, "shortest_distance_across_A": 0.26}, "definitions": {"work_of_separation_J_per_m2": "The energy to part the interface into two relaxed slabs, with the film still strained.", "shortest_distance_across_A": "The shortest distance between an atom of the substrate and one of the film.", "contact_potential_eV": "The film's work function less the substrate's, on the bare faces that join.", "standard_errors": "Rough allowances for tied endings, a field in a slab, charge in r²SCAN's bands or a semimetal's gap on the k-mesh. They aren't statistical, and leave out the method's own error."}, "search": ["the learned potential PET-MAD, with D3's dispersion, relaxed 72 placings of 9 pairs of endings, and has a work of separation of 2.96 J/m² for this one", "Pd₃Te₂ ends, before relaxing and in one cell of its face, in Pd₂, Te₂ at 1.1 Å, Pd₂ at 2.2 Å", "W₂C ends, before relaxing and in one cell of its face, in W, W₂ at 1.2 Å, WC₂ at 1.5 Å, W at 1.7 Å (the cut goes through a plane of W₂, and leaves it partly filled, with W)"], "other_endings": ["in the same DFT with Pd₃Te₂ ending in Pd, Te₂ at 0.4 Å, Pd at 0.8 Å, Pd₂ at 2.5 Å, which ranks 0.08 J/m² behind: contact potential −0.42 eV and work of separation 2.84 J/m², with a bare work function of 4.72 eV for Pd₃Te₂ and W–Pd nearest across (its joined cell's furthest atom, of Pd, moved 2.08 Å; less sure, for a rearranged joined cell, a rearranged bare slab and the start of a reaction or of mixing)", "in the same DFT with W₂C ending in W₂, WC₂ at 0.4 Å, W at 0.6 Å, W₂ at 1.8 Å, which ranks 0.17 J/m² behind: contact potential −0.16 eV and work of separation 2.67 J/m², with a bare work function of 4.58 eV for W₂C and C–Pd nearest across (its joined cell's furthest atom, of Pd, moved 2.14 Å; less sure, for a rearranged joined cell and a rearranged bare slab)", "another pair of endings ties with the first, in this ranking or in the potential's alone, so its values could have come first"], "bonding": "shortest distance across 2.15 Å (C–Pd, the film's atom first); contacts within 1.17 times their covalent radii and 0.7 Å of both atoms' shortest: C–Pd 2.4 per nm² at 2.15–2.28 Å, W–Te 11.3 per nm² at 2.66–3.34 Å, W–Pd 17.0 per nm² at 2.68–3.32 Å", "structure": {"cell_A": [[3.875, 7.969, 0.0], [-11.625, 7.969, 0.0], [0.0, 0.0, 38.4]], "symbols": "Pd Te Te Pd Pd Pd Te Te Pd Pd Pd Te Te Pd Pd Pd Te Te Pd Pd Pd Te Te Pd Pd Pd Te Te Pd Pd Pd Te Te Pd Pd Pd Te Te Pd Pd Pd Te Te Pd Pd Pd Te Te Pd Pd Pd Te Te Pd Pd Pd Te Te Pd Pd Pd Te Te Pd Pd Pd Te Te Pd Pd Pd Te Te Pd Pd Pd Te Te Pd Pd W C C W W W W C C W W W W C C W W W W C C W W W W C C W W W W C C W W W W C C W W W W C C W W W W C C W W W W C C W W W W C C W W W W C C W W W W C C W W W W C C W W W W C C W W W W C C W W W W C C W W W W C C W W W W C C W W W W C C W W W W C C W W W", "substrate_atoms": 80, "positions_from_the_learned_potential_A": [[-5.81, 9.96, 7.26], [-7.74, 11.93, 7.45], [-7.74, 8.0, 7.44], [-5.81, 13.95, 7.98], [-5.81, 8.47, 9.54], [-5.81, 11.46, 9.54], [-5.81, 13.95, 10.6], [-3.88, 9.96, 10.75], [-7.75, 15.4, 11.79], [-7.75, 12.49, 11.79], [-7.7, 9.91, 13.43], [-5.8, 11.98, 13.78], [-5.7, 8.02, 13.91], [-7.74, 5.97, 14.17], [-3.62, 8.42, 15.75], [-3.89, 11.48, 15.77], [-7.71, 6.28, 16.77], [-5.9, 10.49, 17.34], [-9.69, 7.39, 18.23], [-4.82, 12.78, 18.68], [-1.93, 9.96, 7.26], [-3.87, 11.93, 7.45], [-3.87, 8.0, 7.44], [-5.81, 5.98, 7.98], [-1.94, 8.47, 9.54], [-1.94, 11.46, 9.54], [-5.81, 5.98, 10.6], [-0.0, 9.96, 10.75], [-7.75, 7.43, 11.79], [-3.87, 12.49, 11.79], [-3.8, 9.94, 13.37], [-1.93, 11.93, 13.87], [-1.81, 7.86, 13.86], [-3.88, 5.98, 14.27], [-0.19, 8.6, 15.98], [-3.9, 3.45, 15.8], [-4.08, 5.79, 17.14], [-2.07, 10.05, 17.14], [-5.7, 7.92, 17.33], [-6.02, 5.73, 18.98], [-9.68, 9.96, 7.26], [0.01, 3.96, 7.45], [0.01, 0.03, 7.44], [1.94, 5.98, 7.98], [-9.69, 8.47, 9.54], [-9.69, 11.46, 9.54], [1.94, 5.98, 10.6], [-7.75, 9.96, 10.75], [0.0, 7.43, 11.79], [0.0, 4.52, 11.79], [0.07, 1.98, 13.46], [-9.7, 11.91, 13.91], [-9.67, 8.04, 14.08], [-7.69, 13.96, 14.26], [-8.23, 8.89, 16.32], [-7.7, 11.5, 15.7], [-7.67, 13.61, 17.31], [-9.89, 10.27, 18.17], [2.09, 7.06, 16.17], [1.46, 4.4, 16.63], [-1.93, 1.99, 7.26], [-3.87, 3.96, 7.45], [0.01, 8.0, 7.44], [-1.93, 5.98, 7.98], [1.94, 8.47, 9.54], [-1.94, 3.49, 9.54], [-1.94, 5.98, 10.6], [-0.0, 1.99, 10.75], [-3.87, 7.43, 11.79], [-3.87, 4.52, 11.79], [-0.02, 9.95, 13.4], [-2.0, 4.07, 13.78], [1.99, 8.07, 13.74], [0.04, 5.9, 14.44], [-11.13, 8.77, 16.29], [-0.82, 3.13, 15.83], [-0.43, 6.22, 17.32], [-1.84, 1.37, 17.68], [-2.51, 7.62, 18.47], [-2.17, 4.13, 17.92], [0.23, 10.26, 30.93], [-1.69, 10.92, 31.14], [-1.71, 2.94, 31.0], [-2.48, 9.07, 30.6], [-3.44, 11.72, 30.44], [-2.43, 4.38, 29.5], [-3.78, 6.99, 29.36], [-4.4, 5.1, 29.28], [-1.84, 7.79, 29.16], [-6.31, 5.91, 28.98], [-1.23, 11.2, 28.96], [-1.33, 6.4, 27.71], [-0.08, 3.72, 27.66], [-2.04, 4.5, 27.44], [-0.72, 9.78, 27.44], [-2.67, 2.57, 27.14], [-4.0, 5.23, 27.08], [-1.51, 11.07, 25.96], [-6.7, 5.77, 25.91], [-3.48, 11.82, 25.63], [-4.77, 6.55, 25.63], [-2.83, 7.31, 25.37], [-1.63, 4.62, 25.35], [-4.23, 5.15, 24.16], [-3.02, 2.44, 24.13], [-1.09, 11.23, 23.89], [-1.09, 3.24, 23.87], [-1.73, 9.31, 23.57], [-3.05, 11.97, 23.52], [-1.84, 4.54, 22.38], [-3.19, 7.2, 22.38], [-3.83, 5.29, 22.08], [-7.69, 5.27, 22.04], [-5.79, 6.15, 21.81], [-4.51, 3.38, 21.82], [-3.16, 11.75, 20.62], [-2.12, 9.23, 20.64], [-1.41, 4.63, 20.07], [-0.17, 9.81, 20.25], [-2.16, 2.71, 20.23], [-3.35, 5.5, 20.08], [-4.72, 3.35, 19.12], [-6.23, 7.6, 30.93], [-8.15, 8.27, 31.14], [-4.29, 8.25, 31.0], [-8.94, 6.41, 30.6], [-9.9, 9.06, 30.44], [-5.02, 9.69, 29.5], [-6.36, 12.3, 29.36], [-6.98, 10.41, 29.28], [-4.42, 13.1, 29.16], [-8.9, 11.22, 28.98], [-7.69, 8.54, 28.96], [-3.91, 11.71, 27.71], [-2.66, 9.03, 27.66], [-4.62, 9.81, 27.44], [-7.18, 7.13, 27.44], [-5.26, 7.88, 27.14], [-6.58, 10.54, 27.08], [-7.97, 8.41, 25.96], [-9.28, 11.08, 25.91], [-9.94, 9.16, 25.63], [-7.35, 11.86, 25.63], [-5.41, 12.63, 25.37], [-4.21, 9.93, 25.35], [-6.8, 10.46, 24.2], [-5.61, 7.76, 24.13], [-7.56, 8.58, 23.92], [-3.67, 8.55, 23.89], [-8.18, 6.65, 23.59], [-9.52, 9.32, 23.53], [-4.43, 9.83, 22.4], [-5.75, 12.52, 22.41], [-6.4, 10.61, 22.14], [-10.28, 10.62, 22.06], [-8.35, 11.46, 21.8], [-7.17, 8.75, 21.86], [-9.74, 9.13, 20.69], [-8.59, 6.62, 20.72], [-4.03, 9.97, 20.21], [-6.69, 7.37, 20.24], [-4.73, 8.05, 20.1], [-5.93, 10.79, 20.13], [-7.47, 8.94, 19.15], [-8.81, 12.92, 30.93], [0.89, 5.61, 31.14], [-6.88, 13.57, 31.0], [0.11, 3.75, 30.6], [-0.85, 6.4, 30.44], [-7.6, 15.0, 29.5], [-1.19, 1.68, 29.36], [2.06, 7.75, 29.28], [0.75, 2.48, 29.16], [0.14, 8.57, 28.98], [1.35, 5.89, 28.96], [-10.37, 9.06, 27.71], [-9.12, 6.37, 27.66], [-7.21, 15.12, 27.44], [1.86, 4.47, 27.44], [-7.84, 13.2, 27.14], [2.46, 7.88, 27.08], [1.07, 5.76, 25.96], [-0.24, 8.42, 25.91], [-0.9, 6.5, 25.63], [1.69, 9.2, 25.63], [-0.25, 2.0, 25.37], [-6.79, 15.24, 25.35], [2.23, 7.8, 24.18], [-8.21, 13.06, 24.12], [1.48, 5.92, 23.89], [-6.26, 13.87, 23.9], [0.84, 4.01, 23.57], [-0.48, 6.66, 23.51], [-7.04, 15.14, 22.42], [-0.61, 1.89, 22.36], [2.62, 7.94, 22.07], [-1.25, 7.91, 22.03], [0.66, 8.76, 21.87], [1.88, 6.05, 21.79], [-0.66, 6.47, 20.56], [0.5, 3.94, 20.62], [-10.56, 7.33, 20.22], [-9.18, 12.57, 20.24], [-7.26, 13.33, 20.11], [3.01, 8.06, 20.04], [1.7, 6.03, 19.02]], "relaxed_positions_A": [[-5.81, 9.96, 7.26], [-7.74, 11.93, 7.45], [-7.74, 8.0, 7.44], [-5.81, 13.95, 7.98], [-5.81, 8.47, 9.54], [-5.81, 11.46, 9.54], [-5.81, 13.95, 10.6], [-3.88, 9.96, 10.75], [-7.75, 15.4, 11.79], [-7.75, 12.49, 11.79], [-7.7, 9.9, 13.46], [-5.83, 11.98, 13.79], [-5.67, 8.02, 13.87], [-7.68, 6.0, 14.18], [-3.64, 8.48, 15.72], [-3.93, 11.52, 15.78], [-7.63, 6.2, 16.78], [-5.97, 10.48, 17.28], [-9.67, 7.29, 18.22], [-4.82, 12.7, 18.69], [-1.93, 9.96, 7.26], [-3.87, 11.93, 7.45], [-3.87, 8.0, 7.44], [-5.81, 5.98, 7.98], [-1.94, 8.47, 9.54], [-1.94, 11.46, 9.54], [-5.81, 5.98, 10.6], [-0.0, 9.96, 10.75], [-7.75, 7.43, 11.79], [-3.87, 12.49, 11.79], [-3.81, 9.98, 13.36], [-1.93, 11.94, 13.82], [-1.77, 7.96, 13.88], [-3.86, 5.99, 14.32], [-0.22, 8.64, 16.08], [-3.96, 3.44, 15.86], [-4.0, 5.72, 17.19], [-2.16, 10.11, 17.15], [-5.61, 7.89, 17.37], [-5.99, 5.75, 19.04], [-9.68, 9.96, 7.26], [0.01, 3.96, 7.45], [0.01, 0.03, 7.44], [1.94, 5.98, 7.98], [-9.69, 8.47, 9.54], [-9.69, 11.46, 9.54], [1.94, 5.98, 10.6], [-7.75, 9.96, 10.75], [0.0, 7.43, 11.79], [0.0, 4.52, 11.79], [0.13, 1.95, 13.42], [-9.72, 11.93, 13.86], [-9.61, 8.0, 14.02], [-7.67, 13.96, 14.29], [-8.21, 8.78, 16.29], [-7.87, 11.46, 15.77], [-7.68, 13.66, 17.17], [-9.85, 10.2, 18.09], [2.01, 7.02, 16.12], [1.07, 4.25, 16.49], [-1.93, 1.99, 7.26], [-3.87, 3.96, 7.45], [0.01, 8.0, 7.44], [-1.93, 5.98, 7.98], [1.94, 8.47, 9.54], [-1.94, 3.49, 9.54], [-1.94, 5.98, 10.6], [-0.0, 1.99, 10.75], [-3.87, 7.43, 11.79], [-3.87, 4.52, 11.79], [0.05, 10.02, 13.43], [-1.96, 4.16, 13.81], [2.01, 8.09, 13.72], [0.04, 5.96, 14.34], [-11.12, 8.61, 16.24], [-1.16, 2.69, 15.72], [-0.37, 6.3, 17.37], [-1.86, 1.24, 17.81], [-2.51, 7.63, 18.53], [-1.93, 4.09, 17.9], [0.2, 10.24, 30.95], [-1.72, 10.9, 31.15], [-1.74, 2.92, 31.01], [-2.51, 9.05, 30.62], [-3.47, 11.7, 30.45], [-2.46, 4.36, 29.51], [-3.81, 6.97, 29.37], [-4.43, 5.08, 29.29], [-1.87, 7.77, 29.17], [-6.35, 5.89, 28.99], [-1.26, 11.18, 28.97], [-1.36, 6.38, 27.72], [-0.11, 3.7, 27.67], [-2.07, 4.48, 27.45], [-0.76, 9.77, 27.45], [-2.7, 2.55, 27.15], [-4.03, 5.21, 27.09], [-1.55, 11.05, 25.97], [-6.73, 5.75, 25.92], [-3.52, 11.8, 25.64], [-4.8, 6.53, 25.65], [-2.86, 7.29, 25.39], [-1.66, 4.6, 25.36], [-4.23, 5.13, 24.16], [-3.03, 2.42, 24.14], [-1.12, 11.21, 23.9], [-1.1, 3.22, 23.87], [-1.75, 9.28, 23.61], [-3.07, 11.98, 23.54], [-1.84, 4.54, 22.37], [-3.25, 7.21, 22.35], [-3.84, 5.29, 22.08], [-7.73, 5.24, 22.03], [-5.83, 6.13, 21.84], [-4.55, 3.38, 21.83], [-3.11, 11.75, 20.63], [-2.12, 9.23, 20.69], [-1.39, 4.61, 20.05], [-0.18, 9.83, 20.28], [-2.16, 2.72, 20.24], [-3.32, 5.44, 20.06], [-4.71, 3.37, 19.1], [-6.26, 7.58, 30.95], [-8.18, 8.25, 31.15], [-4.32, 8.23, 31.01], [-8.97, 6.39, 30.62], [-9.93, 9.04, 30.45], [-5.05, 9.67, 29.51], [-6.39, 12.28, 29.37], [-7.01, 10.39, 29.29], [-4.45, 13.08, 29.17], [-8.93, 11.2, 28.99], [-7.72, 8.53, 28.97], [-3.94, 11.69, 27.72], [-2.7, 9.01, 27.67], [-4.66, 9.79, 27.45], [-7.21, 7.11, 27.45], [-5.29, 7.86, 27.15], [-6.61, 10.52, 27.09], [-8.0, 8.39, 25.97], [-9.31, 11.06, 25.92], [-9.97, 9.14, 25.64], [-7.38, 11.84, 25.65], [-5.45, 12.61, 25.39], [-4.24, 9.91, 25.36], [-6.79, 10.43, 24.21], [-5.63, 7.73, 24.14], [-7.59, 8.56, 23.92], [-3.69, 8.53, 23.89], [-8.19, 6.62, 23.61], [-9.55, 9.3, 23.54], [-4.46, 9.83, 22.42], [-5.8, 12.53, 22.4], [-6.42, 10.61, 22.15], [-10.3, 10.58, 22.07], [-8.37, 11.46, 21.85], [-7.22, 8.74, 21.86], [-9.75, 9.13, 20.66], [-8.63, 6.61, 20.74], [-4.02, 9.98, 20.21], [-6.7, 7.35, 20.27], [-4.74, 8.08, 20.13], [-5.95, 10.74, 20.13], [-7.46, 8.91, 19.14], [-8.84, 12.9, 30.95], [0.86, 5.59, 31.15], [-6.91, 13.55, 31.01], [0.07, 3.74, 30.62], [-0.89, 6.39, 30.45], [-7.63, 14.98, 29.51], [-1.23, 1.66, 29.37], [2.03, 7.73, 29.29], [0.71, 2.46, 29.17], [0.11, 8.55, 28.99], [1.32, 5.87, 28.97], [-10.4, 9.04, 27.72], [-9.15, 6.35, 27.67], [-7.24, 15.1, 27.45], [1.83, 4.45, 27.45], [-7.87, 13.18, 27.15], [2.43, 7.86, 27.09], [1.04, 5.74, 25.97], [-0.27, 8.4, 25.92], [-0.93, 6.49, 25.64], [1.66, 9.18, 25.65], [-0.28, 1.98, 25.39], [-6.82, 15.22, 25.36], [2.23, 7.77, 24.19], [-8.22, 13.04, 24.14], [1.45, 5.9, 23.9], [-6.27, 13.85, 23.9], [0.83, 3.97, 23.6], [-0.5, 6.66, 23.55], [-7.06, 15.13, 22.44], [-0.64, 1.88, 22.36], [2.6, 7.91, 22.11], [-1.29, 7.89, 22.07], [0.62, 8.77, 21.9], [1.8, 6.04, 21.82], [-0.69, 6.47, 20.66], [0.5, 3.94, 20.67], [-10.6, 7.32, 20.21], [-9.16, 12.54, 20.28], [-7.2, 13.29, 20.07], [2.94, 7.96, 20.1], [1.81, 5.93, 18.96]], "largest_force_eV_per_A": 0.06}, "notes_on_the_results": {"warnings": ["The joined cell has rearranged, moving an atom of Pd in Pd₃Te₂ by 2.1 Å, and another search could end elsewhere.", "Alone, the slab of Pd₃Te₂ has rearranged, moving an atom of Pd by 2.4 Å. Its bare levels are that slab's, and the work is measured against it."]}, "run_times": ["structure search with the learned potential PET-MAD and D3 (206 atoms): 744 s on 16 vCPUs (AMD EPYC).", "r²SCAN+rVV10 relaxation of a slab in our DFT code, 7 runs (80 to 206 atoms): 177 to 1,253 s each on 16 vCPUs (AMD EPYC, Intel Xeon).", "r²SCAN+rVV10 single point of a slab in our DFT code, 7 runs (80 to 206 atoms): 41 to 464 s each on 16 vCPUs (AMD EPYC)."]}